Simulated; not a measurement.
{"molecule": "NF2Br", "what": "The cross section and rate for the ionisation of bromodifluoroamine by electrons, with its polarisability, in the gas", "formula": "BrF2N", "about": "Each species is calculated as one molecule in vacuum, in its lowest form found. Molecules are chosen to fill series, and some have never been made.", "series": ["The ions of MF2Br, in the gas", "The ions of NBrX2, in the gas", "The ions of NF2X, in the gas", "The ions of NFₙBr, in the gas", "The ions of NF₃₋ₙBrₙ, in the gas"], "method": {"structure": "The lowest form found of the neutral, a singlet, from starts that the learned potential OrbMol-v2 proposed. It was relaxed in ωB97X-D3(BJ), in PySCF.", "cross_section": "The binary-encounter-Bethe (BEB) model of Kim and Rudd (Phys. Rev. A 50, 3954), a formula with no fitted constant, on the binding and kinetic energies of Hartree–Fock orbitals from PySCF 2.15.1. Those are in def2-TZVP. The level with the largest share (80%) of the orbital that ωB97X-D3(BJ)'s ion lacks is moved to ωB97M-V's vertical ionisation energy, as is any that lies above that, and the others keep Hartree–Fock's energies, which are often too deep. The rates depend strongly on those levels, so they're rougher than the peak. It's the total over all the ions that a collision gives, but leaves out excitation followed by autoionisation. Orbitals of like energies are listed together. Atoms beyond Ne have that basis uncontracted, and SBKJC core potentials, after Huo and Kim (Chem. Phys. Lett. 319, 576). Ionisation from those cores is left out.", "on_G₀W₀'s_levels": "The same sum, on ωB97X-D3(BJ)'s orbitals in that basis, with their binding energies from PySCF's G₀W₀ (density-fitted, by analytic continuation), and with no level moved. Each estimates a band of the photoelectron spectrum, without spin–orbit coupling, though beyond about 20 eV a real band often breaks up into satellites. Levels that DFT puts deeper than 40 eV only keep DFT's energies, and are marked so. A level's make-up is Löwdin's, in the free atoms' orbitals.", "dipole_and_polarisability": "ωB97M-V without its VV10 term, in PySCF, with all electrons in x2c-TZVPPall and diffuse functions. The polarisability is the electronic part alone, from the dipole in small static fields."}, "checks_against_measurements": ["On 13 measured peak cross sections of main-group molecules (etchants, CO2 and halides of Si, Ga, Ge and Sn), BEB on Hartree–Fock's levels is off by a mean of 1.54 Å² (20.6%), and it misses the limits that were set beforehand (20% in values, 50% in their differences, and 85% of those with the right sign). Its mean signed error is -9.8%, and its largest is 3.71 Å². Its differences between related molecules are 38% off, and 10 of the 11 that are clearly not zero have the right sign. On those 13, BEB on G₀W₀'s levels is off by 22.7%, and misses the limits too. On 7 more (alcohols, oxides of nitrogen and C2H2), which are too few to judge, the two are off by 12.5% and 20.6%, or 16.1% and 19.5% with a rough value for SiMe4.", "The rates, and the cross sections away from the peak, aren't checked.", "On 240 measured photoelectron bands up to 20 eV, of 50 small closed-shell molecules with no metal (matched in order), G₀W₀ is off by a mean of 0.24 eV (1.6%) and at most 1.0 eV, which passes the limit of 3% that was set beforehand. On 58 measured first bands of closed shells, many with heavy atoms, G₀W₀ is off by a mean of 0.15 eV (1.3%) and at most 0.5 eV, which passes the limit of 3% that was set beforehand. Radicals' aren't checked.", "On 16 measured polarisabilities (of hydrides, halides, three metallocenes and OsO4), ωB97M-V is off by a mean of 0.31 Å³ (3.6%), which passes the limit of 6% that was set beforehand, as do its trends. Its mean signed error is -2.2%, and its largest is 0.93 Å³. Its differences between related molecules are 11% off, and 23 of the 23 that are clearly not zero have the right sign."], "vertical_ionisation_energy_eV": {"ωB97M-V": 11.45, "PBE0-D3(BJ)": 11.34, "r²SCAN-D4": 11.2, "B2GP-PLYP-D3(BJ)": 11.51, "CCSD(T)": 11.53}, "Hartree–Fock_orbitals_[binding_eV,kinetic_eV,electrons]": [[12.2, 28.3, 2, "moved to the ionisation energy"], [12.6, 21.7, 2], [13.8, 56.5, 2], [17.3, 69.4, 2], [18.1, 93.9, 2], [19.3, 88.9, 2], [21.5, 69.5, 4], [21.7, 76.2, 2], [27.6, 47.5, 2], [32.0, 52.0, 2], [44.5, 106.8, 2], [47.0, 91.4, 2], [430.9, 602.7, 2], [717.5, 1013.5, 4]], "BEB_cross_section_Å²": {"12 eV": 0.0553, "15 eV": 0.643, "20 eV": 1.79, "30 eV": 3.86, "50 eV": 5.97, "70 eV": 6.69, "100 eV": 6.84, "200 eV": 5.87, "500 eV": 3.68, "1000 eV": 2.3}, "its_peak": {"eV": 92, "Å²": 6.86}, "BEB_rate_coefficient_for_Maxwellian_electrons_m³_per_s": {"kT = 2 eV": {"value": 8.2e-17, "with_the_methods'_highest_and_lowest_ionisation_energies": [8e-17, 9e-17]}, "kT = 3 eV": {"value": 8.4e-16, "with_the_methods'_highest_and_lowest_ionisation_energies": [8.2e-16, 8.9e-16]}, "kT = 5 eV": {"value": 6.4e-15, "with_the_methods'_highest_and_lowest_ionisation_energies": [6.4e-15, 6.7e-15]}, "kT = 10 eV": {"value": 3.8e-14, "with_the_methods'_highest_and_lowest_ionisation_energies": [3.8e-14, 3.9e-14]}}, "on_G₀W₀'s_levels": {"G₀W₀_levels_[binding_eV,kinetic_eV,electrons,make-up]": [[11.6, 42.8, 2, "61% Br 4p, 20% N 2p"], [12.0, 24.4, 2, "94% Br 4p"], [12.5, 50.5, 2, "51% Br 4p, 27% F 2p"], [15.8, 76.5, 2, "70% F 2p"], [15.8, 94.8, 2, "99% F 2p"], [16.5, 87.9, 2, "97% F 2p"], [18.7, 66.1, 2, "63% F 2p, 28% N 2p"], [19.2, 59.8, 2, "49% F 2p, 24% N 2p"], [20.2, 79.3, 2, "67% F 2p, 22% N 2p"], [24.6, 58.4, 2, "40% Br 4s, 24% F 2p"], [27.8, 46.5, 2, "44% Br 4s, 22% N 2s"], [38.4, 107.1, 2, "86% F 2s"], [40.8, 89.2, 2, "67% F 2s, 20% N 2s"], [399.0, 601.9, 2, "100% N 1s", "DFT's"], [675.6, 1012.8, 4, "100% F 1s", "DFT's"]], "BEB_cross_section_Å²": {"12 eV": 0.0328, "15 eV": 0.716, "20 eV": 2.07, "30 eV": 4.45, "50 eV": 6.77, "70 eV": 7.55, "100 eV": 7.7, "200 eV": 6.58, "500 eV": 4.11, "1000 eV": 2.56}, "its_peak": {"eV": 91, "Å²": 7.73}, "BEB_rate_coefficient_for_Maxwellian_electrons_m³_per_s": {"kT = 2 eV": 9.3e-17, "kT = 3 eV": 9.5e-16, "kT = 5 eV": 7.4e-15, "kT = 10 eV": 4.4e-14}, "agreement": "Its first level, at 11.57 eV, is 1% above ωB97M-V's vertical ionisation energy without its spin–orbit shift. Its peak is 13% above that on Hartree–Fock's levels, and its rate at kT = 3 eV is 14% above theirs."}, "in_ωB97M-V": {"dipole_moment_D": 1.05, "mean_polarisability_Å³": 5.73}, "atoms_in_ωB97X-D3(BJ)_Å": "N 0.000 0.000 0.000; F 1.160 0.703 0.230; F -0.598 0.749 -0.986; Br 0.566 -1.603 -0.878", "run_times": ["ωB97X-D3(BJ) relaxations of a neutral species, with its vibrations, and its single points in four functionals and with spin–orbit coupling, and its ions at that structure, its Hartree–Fock orbitals and its dipole in small fields, in PySCF (4 atoms): 170 s on 4 vCPUs (AMD EPYC).", "ωB97X-D3(BJ) single points of a neutral and its cation, with the neutral's Hartree–Fock orbitals and G0W0 levels, in PySCF (4 atoms): 26 s on 4 vCPUs (AMD EPYC)."]}